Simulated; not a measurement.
{"formula": "Ba4Zn2Ga", "space_group": "R-3m", "property": "orbital make-up of the electronic states", "method": {"name": "r²SCAN, with Löwdin's projections of the states", "program": "our DFT code", "known_error": "In our tests on 61 crystals, our DFT code and VASP agreed within 0.05 eV on a centre and 1 point on a share nine times in ten, but another choice of orbitals often changes a share by 10 to 60% of itself, and typically moves a centre by 0.1 eV, or by 0.3 for an early metal's d and 0.7 for a metal's p."}, "notes": ["Our DFT code projects the states on free atoms' orbitals, made orthogonal by Löwdin's method, and our own script averages over energy, so counts and shares are approximate."], "caution": "The crystal's structure or ground state is in some doubt; see the notes after the results.", "structure": {"cell": {"a": 5.79, "c": 28.268}, "sites": [["Ba", "6c", 0, 0, 0.1218], ["Ba", "6c", 0, 0, 0.3728], ["Zn", "6c", 0, 0, 0.2506], ["Ga", "3a", 0, 0, 0]], "relaxed_in": "r²SCAN", "starting_structure": "a calculated one from the Alexandria database"}, "values": {"filled_shells": null, "shares_at_the_fermi_level_percent": null}, "ground_state": {"method": "r²SCAN", "program": "our DFT code", "energy_above_hull_meV_per_atom": 65, "magnetic_order": "ferromagnetic", "kind_of_order_is_decided_in_this_method": false}, "notes_on_the_results": {"notes": ["A run for this analysis departs from the ground state's: a moment differs by 0.20 μB. So one of the two isn't converged, or they are in different states. For that reason its figures, which follow, don't count as the crystal's values. Filled states per atom, of the shells that this analysis covers, with their centre, and in brackets their mean energies around the 10% and the 90% mark: Ba 5p, 6.0 electrons at −14.32 eV (−14.69 to −13.91); Zn 3d, 10.0 electrons at −7.35 eV (−7.37 to −7.33); Ga 4s, 1.8 electrons at −5.48 eV (−5.91 to −3.72); Ga 4p, 3.3 electrons at −0.87 eV (−4.11 to −0.27). Energies are from the Fermi level, and states are counted down to −17 eV. A shell may have gaps between its marks, and a little weight in a distant band can pull either one far out.", "A run for this analysis departs from the ground state's: a moment differs by 0.20 μB. So one of the two isn't converged, or they are in different states. For that reason its figures, which follow, don't count as the crystal's values. States at the Fermi level, per eV and per atom of each element: Ba 5d 0.896, Zn 3d 0.004, Ga 4s 0.073 and Ga 4p 0.384. So the states there are 64% Ba 5d, 1% Ga 4s, 7% Ga 4p and 27% in other orbitals. The d shell of Ba is wide enough to take in part of its neighbours' states, so its share can be too high. All the states, of both spins, per eV and atom: 0.795 at the Fermi level. Below it they average 0.838 over 0.3 eV and 0.821 over 1.5 eV, and above it 0.869 and 0.939. Within 1.5 eV of the Fermi level, and averaged over about 0.1 eV, that density is highest (1.29) at +0.85 eV, and stays above half of that from −1.03 to +1.43 eV. It is lowest (0.34) at the lower end of that range.", "The remaining notes are on the crystal's structure and ground state.", "The magnetic order is undecided, since the lowest states are too close to rank with confidence. DFT often gives a metal weak moments that the real one lacks, so this one's may not be real."]}, "run_times": {"this_property": ["Our DFT code, r²SCAN single point with density of states, 8 runs (7 atoms, 13×13×13 k-mesh for the density of states, spin-polarised): from 59 s (7×7×7 k-mesh) to 2.1 min (11×11×11 k-mesh) on 16 vCPUs (AMD EPYC), summing to 13 min.", "Of these, the runs added for the analysis of the shells (methods run: r²SCAN) used 99 vCPU-minutes.", "Of these, the runs added for the analysis of the Fermi level (methods run: r²SCAN) used 1.7 vCPU-hours.", "A calculation may also rest on runs that weren't added for it."]}}